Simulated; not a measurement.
{"formula": "La2Au3Al4Si", "space_group": "P-4m2", "property": "optical response and colour of a metal", "method": {"name": "r²SCAN", "program": "dft", "known_error": "In our tests on 21 metals, its reflectance near 633 nm missed the measured one by 4 percentage points in the median, but by 19 to 28 in copper, TiN and AuAl₂, and in an earlier test by 38 in VN."}, "notes": ["The spectrum is that of independent particles, without local fields or spin–orbit coupling. The free electrons' damping isn't calculated, but taken as 0.1 eV. The transitions between bands are smeared by 0.1 eV, and their lifetimes, which would smooth peaks and dips, are left out.", "A reflectance is a flat surface's at normal incidence, and the colour is that of its mirror reflection in daylight. They and ε are means over polarisations. The film is free-standing and has that mean ε, and the sunlight is AM1.5G. The sphere is far smaller than the wavelength, and a value for a range is a mean over photon energy.", "r²SCAN puts the filled d bands of Au too high, so any transitions from them begin too low, in a true metal by some tenths of an eV. r²SCAN misplaces the f levels of La, so the transitions from or to them are unreliable.", "The lowest plasmon is taken as the first energy at which ε₁ rises through zero with an ε₂ under 2, or under 5 if that zero is sharp. The strongest peak of energy loss can lie far higher. Over 8 eV ε₁ often grazes zero, so the plasmon can be many eV wide, and another zero could have counted. Its energy hasn't been tested against measurement."], "values": {"unscreened_plasma_energy_of_free_electrons_eV": 4.29, "least_unscreened_plasma_energy_over_polarisations_eV": 2.98, "polarisation_of_plasmon_and_onset": "across c", "lowest_plasmon_eV": 12.8, "interband_onset_eV": null, "reflectance_percent": {"450 nm": 54, "550 nm": 53, "633 nm": 51, "650 nm": 51}, "permittivity_at_633_nm": {"ε1": 1.5, "ε2": 19}, "interband_ε2": {"0.5 eV": 68, "0.75 eV": 44, "1 eV": 32, "1.25 eV": 18, "1.5 eV": 16, "2 eV": 19, "3 eV": 13, "5 eV": 8.4}, "colour_CIELAB": {"L*": 78, "a*": -2, "b*": 0, "C*": 2}, "sunlight_absorbed_by_an_opaque_piece_percent": 40, "daylight_through_a_10_nm_film_percent": 23, "width_of_hyperbolic_range_eV": 0.0, "absorption_of_a_small_sphere_in_water_um2_per_um3": {"400 to 700 nm": 16, "700 to 1350 nm": 6.6}, "mean_interband_ε2_from_800_to_2500_nm": 32}, "structure": {"cell": {"a": 4.427, "c": 10.438}, "sites": [["La", "2g", 0, 0.5, 0.2454], ["Au", "1a", 0, 0, 0], ["Au", "2g", 0, 0.5, 0.6298], ["Al", "1c", 0.5, 0.5, 0.5], ["Al", "1d", 0, 0, 0.5], ["Al", "2g", 0, 0.5, 0.8702], ["Si", "1b", 0.5, 0.5, 0]], "relaxed_in": "r²SCAN", "starting_structure": "a calculated one from the Alexandria database"}, "ground_state": {"method": "r²SCAN", "program": "dft", "energy_above_hull_meV_per_atom": 28, "magnetic_order": "none"}, "notes_on_the_results": {"notes": ["The free electrons' plasma energy is 4.29 eV (4.8 across c and 3.0 along c). The plasmon is given for light polarised across c, where the crystal conducts best. That polarisation's ε₁ first rises through zero at 1.81 eV, but with an ε₂ of 15 that is too damped to count as a plasmon. The lowest zero that is sharp, or has little loss, is the plasmon at 12.80 eV.", "For light polarised across c, the ε₂ of the transitions between bands is already over 1 at 0.3 eV, the lowest energy that is looked at, so no onset is given. A clear window, in which it stays under 1 just above the plasmon, is looked for only where the plasmon lies under 5 eV.", "At 633 nm, depending on the polarisation, it reflects 49% across c and 55% along c, a contrast of 6 points.", "The absorption of a small sphere of it in water has no strong, clear peak between 0.5 and 5 eV, but rises to 64 μm² per μm³ by 5 eV. The sphere's plasmon needs ε₁ near −3.5 and a small ε₂.", "From 1.36 eV to 1.80 eV, ε₁ is negative for one polarisation and positive for another, and that is the widest of several such stretches. But to count as hyperbolic it has to be larger in size than ε₂ in both, and no such range is 0.05 eV wide. Within that stretch it comes nearest at 1.57 eV, where ε is −5.6 + 16i across c and 6.2 + 18i along c."]}, "run_times": {"this_property": ["r²SCAN single point with independent-particle optics (10 atoms, 294 k-points, 147-point k-mesh for the optics, 132 bands, k·p interpolation between the k-points): 81 s on 4 vCPUs (AMD EPYC)."]}}